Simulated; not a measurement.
{"fragment": "Co(Me-amd)2", "formula": "CoC8H18N4", "covered_by": "CH3*, 8 in the cell, or 5.4 a nm²", "abbreviations": {"Me-amd": "N,N'-dimethylacetamidinate, C4H9N2"}, "face": "CoSi₂(111)", "about": "Part of a network of reactions for the thermal atomic layer deposition of CoSi2 on itself. The slab was cut from the crystal at rev-vdW-DF2's lattice (a = 5.349 Å), and is 10.7 Å thick, with its lowest 50% of atoms held and Si outermost. In rev-vdW-DF2 it had the lowest surface energy of 18 endings of 9 low-index faces that aren't polar, each in its smallest cell, at chemical potentials midway between those of the film's equilibria with its two neighbouring solids. In rev-vdW-DF2's tests of this slab with Cl, CO and an adatom, a finer k-mesh than the energies' moved an energy of adsorption by up to 0.02 eV (1.6%), a wider cell (where the site was the same) by 0.01 eV (1.2%), and more held layers by 0.09 eV (7.5%), where the percentages are of those energies' mean size.", "method": "Plane-wave PAW DFT in our DFT code. rev-vdW-DF2 made the structures and vibrations, from starts that learned potentials proposed, and r²SCAN+rVV10, optB88-vdW and RPBE are single points on those structures. optB88-vdW is close kin to rev-vdW-DF2, so their agreement shows little. RPBE has no dispersion, so it binds large fragments too weakly, to the slab and to each other. A star marks what is adsorbed. Energies are electronic, with no zero-point energy unless they say so. PET-MAD ran with D3 dispersion. The slab is Co48Si96, with its lowest 72 atoms held, in a cell of 1.49 nm² by 30 Å, with a dipole correction. Its k-mesh is 2×2 shifted for structures and 3×3 shifted for energies, which are extrapolated from a Gaussian smearing of 0.2 eV. Each energy had a search for lower electronic states. rev-vdW-DF2's also tested for a magnet, and the other methods have spin only where it found one. In a bond or a structure the slab's atoms are marked (s) and the layer's (l), and z is from the slab's highest atom under the layer alone. Atoms count as bonded within 1.22 times the sum of their covalent radii plus 0.1 Å, and hollows of different stacking aren't told apart. Wavenumbers are with the slab held still, so by the reduced mass the stretch of a bond to one of its atoms is too low, by up to about half where that atom is much the lighter. The layer is held still too, so the stretch of a heavy atom's bond to one of its light atoms can be several times too low. The layer's copies are spectators, and whatever the equation names is added to them. Every structure has that same count, which stay whole on the slab but are arranged anew, and its energy is taken against the layer alone, as its own search arranged it, which needn't be the lowest way. What is added can squeeze the spectators into the rest of a small cell, which can cost more than on a wide face at this coverage. Only a metal atom that is added, bare or in a complex, may bond to spectators, and not if one of its ligands is their like. Any other bond to one counts as another species, and so as another step. Whether such a layer would form, or last at a process's temperature, isn't tested here.", "the_layer_alone_in_rev-vdW-DF2": {"copies_by_their_bonds": {"C to 1 Si": 8}, "it_rebuilds_the_face": "It moves atoms of the slab by up to about 0.9 Å."}, "known_errors": ["Against 9 binding energies of H, O and small molecules on Ru, Rh and Ir, derived from measurements, the mean absolute error was 0.33 eV (29% of the mean size) in rev-vdW-DF2, 0.49 (43%) in r²SCAN+rVV10, 0.33 (29%) in optB88-vdW and 0.29 (25%) in RPBE. In rev-vdW-DF2, all of them were too strong. RPBE's error is mostly that of NH₃ and two alkanes, which it binds too weakly or not at all. In rev-vdW-DF2, 7 differences between them of over 0.2 eV (0.61 on average) were 25% off, and 100% had the right sign. So rev-vdW-DF2 missed our pass mark (0.2 eV and 25%, with differences under 50% off and 85% right in sign). Trends between faces are barely tested. No measured case had a halogen, a precursor or a large ligand, or was on Mo or a compound.", "In all 26 whole reactions that were checked against tabulated enthalpies (of metal halides, carbonyls and RuO₄), all four methods put the way from the gaseous precursor to the film too far uphill, by a mean 1.6 to 1.9 eV a molecule (47% to 57% of the mean size). Their spread doesn't show this error, and how it's shared among the steps is unknown.", "That check is of clean faces. Among spectators only two values were checked, water's binding among O on Ru and CO's barrier to burning among O on Rh (with 0.44 of a layer, against the measured 0.5), and the mean absolute error was 0.18 eV (20% of the mean size) in rev-vdW-DF2, 0.33 (37%) in r²SCAN+rVV10, 0.18 (21%) in optB88-vdW and 0.27 (30%) in RPBE. These are too few for a pass.", "A lower arrangement may exist. A fragment that is no step's reactant has seldom had such a start.", "Of 161 random states and tops on covered faces, a search twice as long from another seed found one lower by over 0.1 eV for 29 (18%), by 1.12 eV at most, and only a higher one for 25. It found one for 1 of the 2 that had none.", "In 14 random cases with no spin in the narrower cells, VASP's r²SCAN+rVV10 gave the saddles' heights over their two ends within 0.008 eV of this program's on average (1.0% of their mean size), and 0.04 eV at worst."], "search": "The learned potential PET-MAD relaxed 112 starts, and then 64 changes to the lowest. The starts brought the free molecule down onto the layer or into a hole in it, or took its poses from the clean face, so a lower form may lie behind a barrier. Some were set aside, as it broke up (6 starts). Another learned potential relaxed the lowest again. DFT relaxed 4 of the proposed structures. The given state is from one that was taken from the path of a step.", "reaction": "Co(Me-amd)2(g) → Co(Me-amd)2*", "its_energy_eV": {"covered": {"rev-vdW-DF2": -2.83, "r²SCAN+rVV10": -3.05, "optB88-vdW": -2.96, "RPBE": 0.82, "range": "3.87 eV, 160% of their mean size (0.22 eV without RPBE)", "signs": "differ, but only by RPBE's"}, "clean": {"rev-vdW-DF2": -4.1, "r²SCAN+rVV10": -4.21, "optB88-vdW": -4.09, "RPBE": -1.79}}, "rise_from_the_clean_face_eV": {"rev-vdW-DF2": 1.27, "r²SCAN+rVV10": 1.16, "optB88-vdW": 1.13, "RPBE": 2.61, "range": "1.48 eV, 96% of their mean size (0.14 eV without RPBE)", "signs": "agree"}, "entrance": "PET-MAD pressed the molecule through the layer onto the slab and lifted it off in several ways, and DFT relaxed only the highest point of the lowest one or two, with the height of its centre held and springs that keep its bonds from stretching far, which can raise it. A point whose layer then moved by over 0.8 Å is passed over, so the easiest way in may be lower. It lay 3.2 Å from the slab, and at -0.48 eV against the free molecule in rev-vdW-DF2. So no clear barrier over the gas was seen, but the potential may hide one further in.", "in_rev-vdW-DF2": {"bonded": "Co to 2 Co and 4 Si; N to 1 Si (×2)", "bonded_on_the_clean_face": "Co to 2 Co and 4 Si; N to 1 Si (×2)", "bonds_to_the_slab_Å": {"Co1–Si(s)": [2.09, 2.46, 2.63, 2.77], "Co1–Co(s)": [2.58, 2.78], "N6–Si(s)": [1.87], "N21–Si(s)": [1.84]}, "own_bonds_Å": {"C2–N6": 1.45, "N6–C7": 1.36, "C7–C8": 1.51, "Co1–N12": 1.95, "C7–N12": 1.31, "N12–C13": 1.45, "C17–N21": 1.45, "N21–C22": 1.36, "C22–C23": 1.51, "Co1–N27": 1.94, "C22–N27": 1.31, "N27–C28": 1.46}, "bader_charge_e": -1.23, "bader_charges_e": {"Co1": 0.11, "C2": 0.36, "N6": -1.4, "C7": 1.04, "C8": 0.01, "N12": -1.12, "C13": 0.34, "C17": 0.34, "N21": -1.43, "C22": 1.04, "C23": 0.01, "N27": -1.11, "C28": 0.34}, "work_function_eV": {"the_layer_alone": 4.21, "with_it": 3.15}, "to_the_nearest_spectators_Å": ["H20–H(l) 1.99", "H5–H(l) 2.07", "H29–H(l) 2.09"], "structure_Å": "Co1 0.00 0.00 0.98; C2 3.25 1.70 2.65; H3 2.58 2.15 3.41; H4 4.16 1.36 3.16; H5 3.52 2.47 1.93; N6 2.57 0.63 1.94; C7 2.15 -0.45 2.65; C8 2.82 -0.90 3.91; H9 3.74 -0.35 4.13; H10 2.13 -0.80 4.77; H11 3.08 -1.97 3.84; N12 1.10 -1.07 2.17; C13 0.80 -2.41 2.63; H14 1.63 -3.11 2.39; H15 -0.08 -2.77 2.10; H16 0.61 -2.47 3.71; C17 -0.75 4.03 2.45; H18 -0.13 4.00 3.36; H19 -1.67 4.60 2.67; H20 -0.19 4.57 1.69; N21 -1.01 2.70 1.93; C22 -1.29 1.73 2.84; C23 -1.84 2.11 4.19; H24 -1.15 1.82 4.99; H25 -2.04 3.18 4.27; H26 -2.79 1.58 4.37; N27 -1.06 0.47 2.53; C28 -1.45 -0.55 3.49; H29 -2.43 -0.34 3.95; H30 -1.53 -1.51 2.99; H31 -0.71 -0.64 4.31; Si(s) 0.23 0.69 -1.37; Co(s) -1.94 0.64 -0.91; Co(s) 1.30 -1.21 -0.90; Si(s) -0.86 2.48 0.12; Si(s) 2.38 0.69 0.09; Si(s) -1.03 -1.39 -0.20; H(l) -0.19 6.40 2.48; H(l) 5.35 3.30 2.42; H(l) -3.66 -0.12 2.28"}, "notes": ["Each method takes the free molecule at its own lowest spin, with 1 unpaired electron in rev-vdW-DF2, but 3 in r²SCAN+rVV10. On the surface they all began from rev-vdW-DF2's spin, so one that favours another may bind it too weakly, by up to several tenths of an eV."], "doubts": ["Some of these results are doubtful; see the notes after them."], "notes_on_the_results": {"doubts": ["Co(Me-amd)2*, with the layer, moves an atom of the slab by about 0.97 Å, so it doesn't simply lie on the face as that was cut.", "In rev-vdW-DF2 2 of 4 starts of Co(Me-amd)2* didn't stay as they were. The lowest of those became Co(Me-amd)* + Me-amd*, 1.19 eV below the given state, which may be short-lived."]}, "run_times": ["a search for a fragment's layers with the learned potential PET-MAD (224 atoms): 6,232 s on 16 vCPUs (AMD EPYC).", "anneals by molecular dynamics, and relaxations with a learned potential, and not DFT (176 atoms): 115 s on one shared H100.", "relaxations with a learned potential, and not DFT, 2 runs (176 to 207 atoms): 1 to 2 s each on one shared H100.", "rev-vdW-DF2 relaxation of a slab in our DFT code, 11 runs (176 to 207 atoms): 101 to 932 s each on 16 vCPUs (AMD EPYC, Intel Xeon).", "rev-vdW-DF2 single point on a slab in our DFT code, with a search for lower electronic states, 6 runs (176 atoms): 54 to 2,676 s each on 16 vCPUs (AMD EPYC, Intel Xeon).", "a search for a fragment's poses with the learned potential PET-MAD (175 atoms): 1,896 s on 16 vCPUs (AMD EPYC).", "a search for a fragment's poses among spectators with the learned potential PET-MAD (207 atoms): 6,039 s on 16 vCPUs (AMD EPYC).", "r²SCAN+rVV10 single point on a slab in our DFT code, with a search for lower electronic states, 3 runs (176 atoms): 305 to 871 s each on 16 vCPUs (AMD EPYC, Intel Xeon).", "optB88-vdW single point on a slab in our DFT code, with a search for lower electronic states, 3 runs (176 atoms): 122 to 405 s each on 16 vCPUs (AMD EPYC, Intel Xeon).", "RPBE single point on a slab in our DFT code, with a search for lower electronic states, 3 runs (176 atoms): 73 to 258 s each on 16 vCPUs (Intel Xeon).", "rev-vdW-DF2 single point on a slab in our DFT code, with a search for lower electronic states, 3 runs (207 atoms): 342 to 583 s each on 32 vCPUs (AMD EPYC, Intel Xeon).", "rev-vdW-DF2 force constants of an adsorbate by finite differences in our DFT code, 12 runs (207 atoms): 1,165 to 1,996 s each on 16 vCPUs (AMD EPYC, Intel Xeon).", "r²SCAN+rVV10 single point on a slab in our DFT code, with a search for lower electronic states, 3 runs (207 atoms): 160 to 2,717 s each on 32 vCPUs (AMD EPYC, Intel Xeon).", "optB88-vdW single point on a slab in our DFT code, with a search for lower electronic states, 3 runs (207 atoms): 59 to 549 s each on 32 vCPUs (AMD EPYC, Intel Xeon).", "RPBE single point on a slab in our DFT code, with a search for lower electronic states, 3 runs (207 atoms): 58 to 389 s each on 32 vCPUs (AMD EPYC, Intel Xeon).", "rev-vdW-DF2 relaxation with a molecule's height held in our DFT code, with the learned potential PET-MAD choosing the steps, 2 runs (207 atoms): 656 to 738 s each on 16 vCPUs (AMD EPYC, Intel Xeon)."]}